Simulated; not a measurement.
{"formula": "Ba2MgRuO6", "space_group": "Fm-3m", "property": "plasma frequency and Fermi velocity", "method": {"name": "r²SCAN", "program": "The DFT code and BoltzTraP2 26.3.1", "known_error": "In our tests on 28 metals, its plasma frequencies missed the measured ones by 13% in the median and were mostly too high, most of all in the magnets Fe and FeSn, at 1.7 and 2.6 times the measured."}, "notes": ["BoltzTraP2 interpolated the bands from 145 irreducible k-points. The sums over the Fermi surface are at 300 K, without spin–orbit coupling. The plasma frequency is Drude's, unscreened. All electrons are taken to have one mean free path λ, which isn't calculated. Correlations that make electrons heavier are left out.", "These are the figures of the magnetic order that is given, and can change much with that order.", "The remaining notes are on the crystal's structure and ground state.", "Without a U, r²SCAN can turn an insulating oxide or halide with moments into a metal.", "r²SCAN can give a metal moments that are too large, or that the real one lacks, and can choose the wrong order."], "caution": "The crystal's structure or ground state is in some doubt; see the notes after the results.", "values": {"plasma_frequency_eV": 1.41, "rms_fermi_velocity_1e5_m_per_s": 1.34, "resistivity_times_mean_free_path_1e-16_ohm_m2": 34.6, "spin_polarisation_of_current_percent": 100}, "structure": {"cell": {"a": 8.055}, "sites": [["Ba", "8c", 0.25, 0.25, 0.25], ["Mg", "4a", 0, 0, 0], ["Ru", "4b", 0.5, 0.5, 0.5], ["O", "24e", 0.2607, 0, 0]], "relaxed_in": "r²SCAN", "starting_structure": "a calculated one from the Alexandria database"}, "ground_state": {"method": "r²SCAN", "program": "dft", "energy_above_hull_meV_per_atom": 0, "magnetic_order": "ferromagnetic"}, "notes_on_the_results": {"notes": ["The mean plasma frequency is 1.41 eV for the majority spin and 0.00 eV for the minority spin, which add in squares. In these sums the two spins have 0.56 and 0.00 states per eV and atom. With one relaxation time, the current's spin polarisation is 100%, in favour of the majority spin.", "The remaining notes are on the crystal's structure and ground state.", "The Ru ions lie on a symmetry axis and, by a rough count from the net moment, may have their d level partly filled. Uniform strains that split it led to no clearly lower state, but no run started from a Jahn–Teller distortion that alternates from ion to ion. So r²SCAN could have missed a gap that needs such a distortion, or an order of the orbitals or charges.", "The ground state leaves out spin–orbit coupling, which is strong on Ru, and can change or remove the moments, and with them the order and any gap."]}, "run_times": {"this_property": ["r²SCAN single point with band energies (10 atoms, 864 k-points, bands at 29 k-points, spin-polarised): 23 s on 4 vCPUs (AMD EPYC).", "r²SCAN single point with band energies, 4 runs (10 atoms, 864 k-points, spin-polarised): from 11 s (bands at 72 k-points) to 24 s (bands at 320 k-points) on 16 vCPUs (AMD EPYC), summing to 68 s.", "BoltzTraP2, band interpolation and Boltzmann transport, 3 runs (10 atoms, 4 bands): from 4 s (145 irreducible k-points) to 5 s (72 irreducible k-points) on 4 vCPUs (AMD EPYC), summing to 14 s.", "Together these used 21 vCPU-minutes."]}}